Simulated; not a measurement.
{"formula": "LaMgPt", "space_group": "P-62m", "property": "electric field gradients and quadrupole couplings", "method": {"name": "r²SCAN", "program": "dft", "known_error": "These runs use's own PAW data, which differ from the ground state's."}, "notes": ["The gradients are for atoms at rest. Vzz is the tensor's principal value of largest size. A coupling is the size of eQVzz/h, for the isotope's tabulated quadrupole moment Q (Stone, IAEA, INDC(NDS)-0833, 2021). A site's number counts its element's sites in the structure's order.", "Spin–orbit coupling is left out, which can move the gradients at and beside Pt. In our tests it moved some heavy elements' by next to nothing, and Bi's in Bi₂Se₃ by over half."], "caution": "Some of these results are doubtful; see the notes after them.", "values": {"sites": {"La": {"Vzz_1e21_V_per_m2": -3.32, "asymmetry": 0.56, "isotope": "139La", "quadrupole_coupling_size_MHz": 16.6, "highest_NQR_line_MHz": 3.43}, "Mg": {"Vzz_1e21_V_per_m2": 0.87, "asymmetry": 0.25, "isotope": "25Mg", "quadrupole_coupling_size_MHz": 4.19, "highest_NQR_line_MHz": 1.24}, "Pt1": {"Vzz_1e21_V_per_m2": 5.76, "asymmetry": 0.0, "Vzz_axis": "along c"}, "Pt2": {"Vzz_1e21_V_per_m2": 25.1, "asymmetry": 0.0, "Vzz_axis": "along c"}}}, "structure": {"cell": {"a": 7.653, "c": 4.175}, "sites": [["La", "3f", 0.4162, 0, 0], ["Mg", "3g", 0.7664, 0, 0.5], ["Pt", "1a", 0, 0, 0], ["Pt", "2d", "1/3", "2/3", 0.5]], "relaxed_in": "r²SCAN", "starting_structure": "a calculated one from the Open Quantum Materials Database"}, "ground_state": {"method": "r²SCAN", "program": "dft", "energy_above_hull_meV_per_atom": 0, "magnetic_order": "none"}, "notes_on_the_results": {"notes": ["By Löwdin's projections in the DFT code, Pt1's d orbitals hold 9.31 electrons, and dxy + dx²−y² − (dxz + dyz)/2 − dz² is −0.07, with z along the axis of Vzz; Pt2's d orbitals hold 9.10 electrons, and dxy + dx²−y² − (dxz + dyz)/2 − dz² is +0.05, with z along the axis of Vzz. These counts move charge from anions to cations, so they compare only between sites with like neighbours, and to about 0.03 electron. A positive imbalance makes Vzz more positive, but uneven p orbitals, which aren't counted, often outweigh it.", "The gradient at Pt1 and Pt2 is what is left of large parts that cancel.", "At La and Mg, a coarser mesh of k-points may change the gradient by up to a quarter, or by 0.04 × 10²¹ V/m² where it is small.", "We haven't compared a gradient at Pt1 and Pt2 with measurement, so the known error doesn't cover it."]}, "run_times": {"this_property": ["r²SCAN single point with electric field gradients (9 atoms, 2,420 k-points): 3.6 min on 4 vCPUs (Intel Xeon).", "r²SCAN single point with electric field gradients on a coarser k-mesh as a check (9 atoms, 1,215 k-points): 51 s on 4 vCPUs (Intel Xeon).", "r²SCAN single point (9 atoms, 588 k-points): 42 s on 4 vCPUs (AMD EPYC).", "Together these used 21 vCPU-minutes."]}}